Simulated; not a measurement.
{"formula": "Ba5Se4S", "space_group": "Immm", "property": "point defect", "of": {"defect": "interstitial H"}, "method": {"name": "HSE06 supercell at one k-point, with the atoms held where r²SCAN+rVV10 left them after a search in PBEsol, and corrected for its size", "program": "VASP 6.6.1, with our DFT code for the band gap and the permittivities, and pydefect 0.10.1 for the correction", "known_error": "Hydrogen's levels were 0.09 eV from measured ones on average in eight semiconductors."}, "notes": ["Charges from +1 to −1 were calculated, in a supercell of 50 atoms whose images lie 11.4 Å apart. There, at one mean-value k-point, away from Γ, VASP relaxed eleven defect structures with PBEsol, and then, with r²SCAN+rVV10, the best at each charge that the defect held. A relaxation stops, often at its first step in the second functional, once it is predicted to gain under 4 meV more in the first or 8 meV in the second, and that gain is counted. One that runs out of steps may have up to 50 meV left. The size correction (after Kumagai and Oba) uses a static permittivity of 12.1 to 12.5 by axis.", "Only its likeliest places were calculated, so a lower one may have been missed. Only the nearest neighbours are listed, so longer bonds may be left out.", "The remaining notes are on the crystal's structure and ground state.", "The gap in r²SCAN+rVV10 is typically 20 to 30% too narrow, by our tests."], "caution": "Some of these results are doubtful; see the notes after them.", "values": {"host_band_gap_eV": 2.84, "stable_charges": [1, -1], "transition_levels": [{"charges": "+1/-1", "above_valence_band_eV": 1.89, "below_conduction_band_eV": 0.94}]}, "structure": {"cell": {"a": 4.64, "b": 6.57, "c": 23.216}, "sites": [["Ba", "2a", 0, 0, 0], ["Ba", "4i", 0, 0, 0.2007], ["Ba", "4i", 0, 0, 0.4036], ["Se", "4j", 0.5, 0, 0.0996], ["Se", "4j", 0.5, 0, 0.3016], ["S", "2d", 0.5, 0, 0.5]], "relaxed_in": "r²SCAN+rVV10", "starting_structure": "a calculated one from the Alexandria database"}, "ground_state": {"method": "r²SCAN+rVV10", "program": "our DFT code", "energy_above_hull_meV_per_atom": 4, "magnetic_order": "none"}, "notes_on_the_results": {"notes": ["VASP then ran HSE06 on four of the defect's structures and on the perfect cell, with the atoms held. Those are the states that were stable in r²SCAN or might become so, and the hybrid hasn't tested any other charge. The valence-band top is the perfect cell's highest level, moved by r²SCAN's step from its k-point to the true top, and the gap of 2.8 eV is HSE06's by our DFT code.", "As the Fermi level rises through the gap, the defect's charge goes from +1 to −1. (+1/−1) lies 1.89 eV above the valence-band top and 0.94 eV below the conduction-band bottom. It takes more than one electron at once (negative U), and there the charge 0 lies 0.80 eV higher.", "Counting from the valence-band top, the study from r²SCAN+rVV10's energies, in the same gap, has (+1/−1) at 1.79 eV.", "At a charge of +1, it has 1 S at 1.36 Å. At a charge of −1, it has 4 Ba at 2.59 to 2.62 Å, 2 Se at 3.05 Å and 2 S at 3.06 Å.", "HSE06 often makes so wide a gap too narrow, by a few tenths of an eV or, in the widest, by over 2 eV, so levels may lie further from one edge or both than is given, and one just inside the true gap may be missed."]}, "run_times": {"this_property": ["Our DFT code, r²SCAN single point, 2 runs (10 atoms): 9 s (25 k-points) and 16 s (120 k-points) on 4 vCPUs (AMD EPYC).", "Our DFT code, r²SCAN single point with band energies, 2 runs (10 atoms, 25 k-points): 10 s (bands at 13 k-points) and 20 s (bands at 59 k-points) on 4 vCPUs (AMD EPYC).", "Our DFT code, HSE06 single point with band energies (10 atoms, 25 k-points, bands at 4 k-points): 1.9 min on 16 vCPUs (Intel Xeon).", "Our DFT code, r²SCAN single point with band energies (10 atoms, 64 k-points, bands at 4 k-points): 31 s on 4 vCPUs (Intel Xeon).", "Our DFT code, r²SCAN DFPT Γ-point phonons, permittivity and Born charges with their ground state (10 atoms, 40 k-points, further k-points of its own for the field's response): 61 s on 16 vCPUs (Intel Xeon).", "pydefect, finite-size charge corrections, 18 runs: 1 to 3 s each on 4 vCPUs, summing to 44 s.", "Its runs, timed or not, include those on the perfect crystal, and the semilocal search for the defect's structures."]}}